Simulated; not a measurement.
{"formula": "Ni2Ge3O8", "space_group": "C2/m", "property": "surface energy and band edges", "of": {"face": "(1 1 0)", "termination": "O, with O at 0.25 Å and Ni at 0.51 Å beneath it as cut"}, "method": {"name": "r²SCAN+U (U = 2.4 eV on Ni) on a slab, with HSE06 for the band edges that are marked so", "program": "dft", "known_error": "Magnets with a gap are untested, and on ten faces of other crystals ionisation energies were on average 0.8 eV too low in r²SCAN and 0.4 eV off in HSE06, and up to 1.7 and 1.1 too low. No slab in those tests had a U."}, "notes": ["The slab was started in the crystal's magnetic order, and no other was tried at the face.", "The band edges are the crystal's own, and leave out the face's states in the gap.", "The moments are sizes, for each element's outermost atoms, however deep those lie. Each is within a sphere whose radius is about 0.4 of its atom's shortest bond, so a change in that bond at the face changes the value by that alone.", "The cut breaks 7.4 Ge–O (1.85 Å) and 7.4 Ni–O (2.01 Å) bonds per nm², for the two new faces together.", "With a U, the d or f electrons at a face may have several states, and no other was sought.", "The slab is bare and stoichiometric. A learned potential (PET-OMat) chose its cut and starting positions, from which r²SCAN+U relaxed it, with its middle held. A reconstruction may have been missed.", "The remaining notes are on the crystal's structure and ground state.", "In our tests on oxides of divalent Mn or Ni, the gap in r²SCAN with a U was mostly too narrow, by up to 1.8 eV.", "r²SCAN+U can choose the wrong magnetic order, or give one to a crystal that really has none."], "structure": {"cell": {"a": 9.603, "b": 5.705, "c": 4.893, "beta": 97.6}, "sites": [["Ni", "4i", 0.2898, 0, 0.9388], ["Ge", "2a", 0, 0, 0], ["Ge", "4h", 0, 0.2592, 0.5], ["O", "4i", 0.1002, 0, 0.3523], ["O", "4i", 0.3939, 0, 0.6176], ["O", "8j", 0.1152, 0.2269, 0.853]], "relaxed_in": "r²SCAN+U (U = 2.4 eV on Ni)", "starting_structure": "a calculated one from the Alexandria database", "slab": {"atoms": 130, "thickness_A": 24.5, "surface_cell": {"a": 4.89, "b": 11.17, "gamma": 83.5}}}, "values": {"surface_energy_J_per_m2": 1.39, "ionisation_energy_eV": 7.52, "electron_affinity_eV": 4.45, "ionisation_energy_hse06_eV": 8.26, "electron_affinity_hse06_eV": 4.07, "gap_at_face_eV": 2.69, "filled_surface_states_above_valence_top_eV": 0.38, "tensile_surface_stress_averaged_over_directions_N_per_m": 0.9, "outer_atoms_move_out_from_slab_middle_A": {"O": 0.05}, "moment_within_spheres_of_topmost_atoms_μB": {"Ni": 1.64}, "their_moment_within_spheres_in_the_crystal_μB": {"Ni": 1.68}}, "ground_state": {"method": "r²SCAN+U", "program": "dft", "energy_above_hull_meV_per_atom": 78, "magnetic_order": "antiferromagnetic"}, "run_times": {"this_property": ["The learned potential PET-OMat, first guess at the structure, which DFT may not use (26 atoms): 11 s on 4 vCPUs (AMD EPYC).", "The learned potential PET-OMat, screening and relaxations of candidate slabs, 4 runs: from 68 s (at most 96 atoms, 1 face) to 7.9 min (at most 200 atoms, 8 faces) on 16 vCPUs, summing to 13 min.", "r²SCAN+U relaxation in a fixed cell (78 atoms, 6 k-points, spin-polarised, cell with vacuum, 6 steps): 6 s on one H100 GPU.", "r²SCAN+U single point (78 atoms, 12 k-points, spin-polarised, cell with vacuum): 4.0 min on 16 vCPUs (AMD EPYC).", "r²SCAN+U single point, 2 runs (26 atoms, 60 k-points, spin-polarised): 34 to 52 s each on 4 vCPUs.", "r²SCAN+U relaxation in a fixed cell, 5 runs (spin-polarised, cell with vacuum): from 35 s (52 atoms, 12 k-points, 4 steps) to 3.2 min (130 atoms, 8 k-points, 3 steps) on 16 vCPUs (AMD EPYC), summing to 8.9 min.", "r²SCAN+U single point, 9 runs (spin-polarised): from 19 s (26 atoms, 50 k-points) to 3.3 min (130 atoms, 12 k-points, cell with vacuum) on 16 vCPUs, summing to 13 min.", "r²SCAN+U single point with band energies, 3 runs (spin-polarised, cell with vacuum): from 2.0 min (78 atoms, 20 k-points, bands at 28 k-points) to 11 min (130 atoms, 12 k-points, bands at 18 k-points) on 16 vCPUs (AMD EPYC), summing to 18 min.", "r²SCAN+U single point with band energies, 2 runs (26 atoms, bands at 1 k-point, spin-polarised): 26 s (24 k-points) and 29 s (30 k-points) on 4 vCPUs (AMD EPYC).", "HSE06 single point (26 atoms, 24 k-points, spin-polarised): 40 s on 16 vCPUs (AMD EPYC).", "HSE06 single point, 3 runs (spin-polarised, cell with vacuum): from 4.1 min (52 atoms, 9 k-points) to 8.5 min (78 atoms, 6 k-points) on 16 vCPUs (AMD EPYC), summing to 20 min.", "Together these used 21 vCPU-hours and 6 s of an H100.", "These runs were for 3 cuts of its faces together."]}}